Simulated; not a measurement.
{"formula": "AgGeF5", "space_group": "C2/c", "property": "large polarons", "method": {"name": "r²SCAN, by Fröhlich's model and Feynman's solution of it, from the band masses, the Born charges and the vibrations at Γ", "program": "dft", "known_error": "In our tests on six simple semiconductors and halides, the electrons' coupling lay within 20% of the value that follows from measurements in five (listed by Devreese, arXiv:cond-mat/0004497) and was half of it in CuCl (whose measured phonon we took from memory), and holes, edges of d or f bands and compounds of Pb, Bi or Po weren't tested."}, "notes": ["Masses are in electron masses, at the polar phonons' energy from each band edge, and α is the Fröhlich coupling. The model leaves out short-range forces, which can trap a carrier whatever its α.", "Here k is in the reciprocal vectors of the cell that is given.", "The remaining notes are on the crystal's structure and ground state.", "r²SCAN puts Cu's and Ag's filled d levels too high, so such a compound's gap is typically 1 to 2 eV too narrow, and can close."], "caution": "Some of these results are doubtful; see the notes after them.", "structure": {"cell": {"a": 8.725, "b": 6.574, "c": 7.499, "beta": 112.76}, "sites": [["Ag", "4e", 0, 0.478, 0.25], ["Ge", "4a", 0, 0, 0], ["F", "4e", 0, 0.05, 0.25], ["F", "8f", 0.0641, 0.2564, 0.9979], ["F", "8f", 0.2082, 0.0794, 0.6059]], "relaxed_in": "r²SCAN", "starting_structure": "a calculated one from the Alexandria database"}, "values": {"electron_frohlich_coupling": null, "electron_polaron_binding_meV": null, "electron_polaron_mass_m_e": null, "hole_frohlich_coupling": null, "hole_polaron_binding_meV": null, "hole_polaron_mass_m_e": null, "mean_longitudinal_polar_phonon_meV": null}, "ground_state": {"method": "r²SCAN", "program": "dft", "energy_above_hull_meV_per_atom": 18, "magnetic_order": "none"}, "notes_on_the_results": {"notes": ["A vibration at Γ is imaginary, at 37i cm⁻¹, so the crystal would distort. That vibration's kinetic energy is 94% F.", "ε∞ is 2.32. What follows is for the undistorted crystal, and leaves out any vibration that stays imaginary with the long wave's own field. By the others, 1/ε∞ − 1/ε₀, as a mean over directions, is 0.278. The longitudinal polar modes that screen most lie between 17 and 87 meV. One mean stands for them only roughly. Of all this, only ε∞ counts as a value.", "Electrons, at Γ: the conductivity mass is 0.53, and α uses ⟨√m⟩² = 0.53. Summed over the polar modes, α is 3.90, and with a mean phonon of 40 meV the length √(ħ/2mω) is 13.4 Å. The polaron is bound by 165 meV, and its mass is 1.3. None of these numbers for the electrons counts as a value, since the crystal would distort.", "Holes, at the zone-boundary point k = (0.5, 0.5, 0): their bands are flat in some direction, so they have no mass, and the model doesn't apply.", "The remaining notes are on the crystal's structure and ground state.", "The crystal lies 18 meV per atom above another structure of this formula, one from Alexandria in space group C2/c too but with its atoms arranged differently."]}, "run_times": {"this_property": ["r²SCAN DFPT Γ-point phonons, permittivity and Born charges with their ground state (14 atoms, 75 k-points, further k-points of its own for the field's response): 61 s on 16 vCPUs (Intel Xeon).", "r²SCAN single point with band energies, 2 runs (14 atoms, 48 k-points): 6 s (bands at 105 k-points) and 13 s (bands at 189 k-points) on 16 vCPUs.", "r²SCAN single point with band energies, 2 runs (14 atoms, 48 k-points, bands at 17 k-points): 15 to 26 s each on 4 vCPUs (Intel Xeon).", "Together these used 24 vCPU-minutes."]}}